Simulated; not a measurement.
{"formula": "InTi4N2S", "space_group": "P-6m2", "property": "plasma frequency and Fermi velocity", "method": {"name": "r²SCAN", "program": "The DFT code and BoltzTraP2 26.3.1", "known_error": "In our tests on 28 metals, its plasma frequencies missed the measured ones by 13% in the median and were mostly too high, most of all in the magnets Fe and FeSn, at 1.7 and 2.6 times the measured."}, "notes": ["BoltzTraP2 interpolated the bands from 192 irreducible k-points. The sums over the Fermi surface are at 300 K, without spin–orbit coupling. The plasma frequency is Drude's, unscreened. All electrons are taken to have one mean free path λ, which isn't calculated. Correlations that make electrons heavier are left out."], "values": {"plasma_frequency_eV": 3.67, "rms_fermi_velocity_1e5_m_per_s": 3.61, "resistivity_times_mean_free_path_1e-16_ohm_m2": 14.2, "lowest_plasma_frequency_eV": 2.9, "highest_plasma_frequency_eV": 4.0, "resistivity_times_mean_free_path_along_best_axis_1e-16_ohm_m2": 11.9, "resistivity_times_mean_free_path_along_worst_axis_1e-16_ohm_m2": 23.1}, "structure": {"cell": {"a": 3.133, "c": 12.464}, "sites": [["In", "1a", 0, 0, 0], ["Ti", "2g", 0, 0, 0.3649], ["Ti", "2h", "1/3", "2/3", 0.1912], ["N", "2i", "2/3", "1/3", 0.274], ["S", "1d", "1/3", "2/3", 0.5]], "relaxed_in": "r²SCAN", "starting_structure": "a calculated one from the Open Quantum Materials Database"}, "ground_state": {"method": "r²SCAN", "program": "dft", "energy_above_hull_meV_per_atom": 25, "magnetic_order": "none"}, "notes_on_the_results": {"notes": ["The plasma frequency is 4.00 eV in the ab plane and 2.90 along c, with a root mean square of 3.67. On their own k-mesh, these sums have 0.52 states per eV and atom at the Fermi level.", "The resistivity times λ is 11.9 × 10⁻¹⁶ Ω m² in the ab plane and 23.1 along c, with a harmonic mean of 14.2."]}, "run_times": {"this_property": ["r²SCAN single point with band energies, 2 runs (8 atoms, 676 k-points): 20 s (bands at 81 k-points) and 21 s (bands at 192 k-points) on 4 vCPUs (AMD EPYC).", "r²SCAN single point with band energies (8 atoms, 676 k-points, bands at 320 k-points): 14 s on 16 vCPUs (AMD EPYC).", "BoltzTraP2, band interpolation and Boltzmann transport, 2 runs (8 atoms, 6 bands): 6 s (81 irreducible k-points) and 6 s (192 irreducible k-points) on 4 vCPUs (AMD EPYC).", "Together these used 7.3 vCPU-minutes."]}}